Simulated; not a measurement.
{"title": "A matched pair for the selective deposition of Ru: RuO₄, with no inhibitor, on Ru(0001) and on La₂O₃", "precursor": "RuO₄ [ruthenium tetroxide]", "co-reactant": "H₂ [hydrogen]", "series": ["Selective deposition: each precursor, with no inhibitor, on two surfaces. The first is bare Ru(0001), and the second is hydroxylated hexagonal La₂O₃(0001), with 10.0 OH per nm²", "Selective deposition: RuO₄ [ruthenium tetroxide], with no inhibitor, on two surfaces. The first is bare Ru(0001), and the second is each member in turn"], "method": "Plane-wave PAW DFT, on periodic slabs. Learned potentials quenched any glass and proposed the poses and paths, and r²SCAN+rVV10 refined the lowest, so it gives the structures, bond lengths and charges. The other functionals' energies are single points on those structures, with hybrids only where the slab has a gap. A lower pose or path may exist, and only a few sorts of first reaction were searched.", "known_errors": "Such calculations failed our test of whether they predict a measured selectivity. A kinetic rule, which we fixed beforehand, turned their energies into a call of growth on one surface, on the other, or with no selectivity. It was right for 22 of 50 published cases (44%), where always saying “no selectivity” is right for 25. Of the 25 selective cases it got 6 and had 3 backwards, and it called 9 of the other 25 selective. Where all the functionals agreed it was right for 19 of 38. On 24 further cases it got 11, as does that same guess. This tests the slabs, the energies and that rule together, and says nothing of any one energy's accuracy. The simpler comparisons of rates that are given here weren't tested themselves, and neither they nor the methods' agreement should be read as a forecast of whether or where a film grows. Each surface is one small, ideal patch, which is taken to stay as it is. A rate is that of the most reactive site that was found, however scarce, so a face with few such sites can seem as reactive as one with many. Steps, grain boundaries, dirt, later reactions, the precursor's decomposition in the gas and the growth of nuclei are left out, so a ratio of first steps' rates isn't a film's selectivity. This method's transition states missed our check against measurements: r²SCAN+rVV10 put 18 of 19, mostly of small molecules on silicon and metals, lower against the gas than experiments do, and was off by 0.38 eV on average (76% of their mean size, or 3.7 decades in a rate at 250 °C), and rev-vdW-DF2 by 0.30 eV (59%). A second check judged r²SCAN+rVV10's mean errors by pass marks that we fixed beforehand. Its measurements are mostly of small molecules, and its desorptions mostly of weakly bound ones, near 200 K. The 55 free-energy barriers to desorption from metals were 22% off, mostly too high, which passes, but is no better than guessing one value for all (rev-vdW-DF2 was 30% off, mostly too low, and misses). Without Au and Ag r²SCAN+rVV10's error is 32%, which would miss. The 31 on bare oxides and graphite were 18% off, which passes (rev-vdW-DF2 was 29% off, and misses). The 20 prefactors of desorption were 1.5 decades off, mostly too high, which only just passes, but is no better than guessing one value for all. The 16 free-energy barriers to a first reaction on metals were 26% off, mostly too low, which misses (rev-vdW-DF2 was 26% off, mostly too low, and misses). The 14 free-energy barriers to a layer's decomposition on metals were 51% off, mostly too high, which misses, and is no better than guessing one value for all (rev-vdW-DF2 was 50% off, and misses). The worst was four times too high, in a perfect layer that left its fragments no free site, and 3 more layers gave no value. The 10 chances that a precursor reacts at a collision were 4.2 decades off, too high in 8, which misses, and is no better than guessing one value for all (rev-vdW-DF2 was 4.0 decades off, too high in 8, and misses). About half of those references are our estimates from the dose that saturates a face, whereas the calculation is for its best site. The 12 chances that H₂ or CH₄ reacts at a collision with a metal were 1.6 decades off, too high in 12, which passes (rev-vdW-DF2 was 1.0 decades off, too high in 10, and passes). The 43 full layers' densities were 27% off, which misses. On metals the outcome was right for 42 of 43 molecules that react on heating, and 18 of 27 that leave whole, which misses. Another 5 of its slowest cases hadn't ended. No rate was checked for a precursor of Mo, Ru or Hf, on a native oxide, or for any precursor on a layer. The La₂O₃ slab isn't in its lowest form. The values here count from the slab as it was prepared, unless they say otherwise. We didn't test whether a state has taken a lower form.", "definitions": "Energies are electronic ones, in eV, with no zero-point term. A binding energy, a top and a reaction energy count from the surface and the molecule apart, and are negative where they lie lower. A reaction's top is its highest saddle, or what stands in for one, and its products may lie higher still. Its barrier is that top above the whole molecule's bound state, as it's given. No barrier was searched between that state and the gas or a path's start, so the desorption barrier is taken as the binding's size. A reaction's values are those of the site where its path was followed, and its product may lie lower at another. A table of the fastest reaction's rates takes each method's own fastest at each temperature. A star marks what is bound to the surface, and ·H a molecule or ligand that has taken up a hydrogen.", "rates": {"about": "Rates are by transition-state theory, from each named method's energies on r²SCAN+rVV10's structures, with a value for each temperature. The spread is the range of the methods' logarithms. rev-vdW-DF2 and optB88-vdW are close kin, so their agreement shows little. Gases are ideal, with their translation, rigid rotation, symmetry number and spin. Calculated vibrations are r²SCAN+rVV10's harmonic ones, of the whole molecule and of the surface's light atoms that it engages. A small imaginary one counts as real, and any under 50 cm⁻¹ is raised to that. Estimated vibrations come from a rule of ours, which turns a gas's rigid motions into soft vibrations and is fitted to calculated ones, so their prefactors are only typical ones. On 919 calculated states, most of them outside that fit, it misses the free energy's thermal part by 12% on average (about 13-fold in a rate at 280 °C), and by far more with bulky ligands, so it's shifted to match a like calculated state where there is one. Every site is taken to cover 0.2 nm², to match the calculated one, to ignore its neighbours and to trap each molecule that strikes it while it's empty. Desorption follows from that by detailed balance. “At once” marks a constant over kT/h, about 10¹³ s⁻¹, where this theory fails and no spread is given. A reaction's rate is how fast an unreacted site is converted for good, if that were its only reaction. A product can fall back until its by-product leaves, or until a further step uses it up, which is assumed to take a second. Only the time that a site spends unreacted is counted, so a rate can exceed that step's. An H atom that splits off an arriving molecule on a metal is assumed not to return. The rate includes the wait for a molecule, so it can't exceed the collisions, and methods that all reach that limit may still differ on the barrier. Tunnelling, other conformers and a weakly bound molecule's free gliding are left out, so the spread isn't the whole error. These are single steps on an ideal face, and not rates of growth.", "celsius": [150, 250, 350], "pressures_Pa": {"precursor": 10, "co-reactant": 100}}, "surfaces": {"Ru(0001)": {"is": "bare Ru(0001)", "work_function_eV": {"r²SCAN+rVV10": 5.15}}, "La₂O₃": {"is": "hydroxylated hexagonal La₂O₃(0001), with 10.0 OH per nm²", "note": "The ending has many forms. This is the lowest that a search found in this cell, and an adsorbate may bring about a lower one.", "slab's_band_edges_from_the_vacuum_eV": {"r²SCAN+rVV10": {"highest_filled": -4.61, "lowest_empty": -0.85}, "HSE06-D3(BJ)": {"highest_filled": -5.22, "lowest_empty": -0.83}}}}, "precursor_on_the_clean_surfaces": {"Ru(0001)": {"cell": "1.01 nm², 64 atoms before the gas, 3×3 k-points and 540 eV", "doubts": ["Some of these results are doubtful; see the notes after them."], "whole_molecule": {"held_by": "9 bonds between its O and the face's Ru and 1 bond between its Ru and the face's Ru", "shortest_distances_Å": {"its O to the face's Ru": 2.13, "its Ru to the face's Ru": 2.78}, "its_most_stretched_bond": "Ru–O, by 17%", "bader_charge_of_the_bound_molecule_e": -1.9, "binding_energy_eV": {"r²SCAN+rVV10": -4.76, "rev-vdW-DF2": -4.09, "optB88-vdW": -4.15, "spread": "0.67 eV (14%)"}, "vibrations": "calculated", "desorption": {"log10_prefactor_per_second_at_250_C": 16.8, "log10_rate_constant_per_second": {"r²SCAN+rVV10": [-39.2, -28.5, -21.2], "rev-vdW-DF2": [-31.1, -21.9, -15.7], "optB88-vdW": [-31.9, -22.5, -16.2], "spread": [8.1, 6.6, 5.5]}}}, "fastest_reaction_by_r²SCAN+rVV10_at_250_C": {"equation": "RuO₄ → RuO₃* + O*", "doubts": ["Some of these results are doubtful; see the notes after them."], "sort": "scission of its Ru–O bond", "lengths_at_its_top_Å": {"Ru–O, parting": 2.31}, "bader_charge_of_the_gas's_atoms_at_its_end_e": -2.4, "barrier_eV": "Its top lies below the bound state that is given.", "top_eV": {"r²SCAN+rVV10": -5.26, "rev-vdW-DF2": -4.54, "optB88-vdW": -4.56, "spread": "0.72 eV (14%)"}, "reaction_energy_eV": {"r²SCAN+rVV10": -5.64, "rev-vdW-DF2": -4.83, "optB88-vdW": -4.86, "spread": "0.81 eV (14%)"}, "vibrations": "calculated", "notes_on_the_results": {"doubts": ["One of its bonds parts where no saddle was located, so its saddle is that of another stage.", "Its reaction energy is that of a lower form of the product, to which no way was calculated."]}}, "log10_rate_of_the_fastest_reaction_per_site_per_second": {"r²SCAN+rVV10": [4.3, 4.3, 4.2], "rev-vdW-DF2": [4.3, 4.3, 4.2], "optB88-vdW": [4.3, 4.3, 4.2], "spread": [0.0, 0.0, 0.0]}, "notes_on_the_results": {"doubts": ["The search for poses also met a reacted state (RuO₄ → RuO₂* + O* + O*) at about -6.7 eV in r²SCAN+rVV10, below the bound molecule and every product on the surface that is given. No path to it is given, so the molecule may be held more firmly than these values and rates suggest.", "One of its paths starts from a minimum at about -5.3 eV in r²SCAN+rVV10, which lies below the bound molecule but wasn't counted as whole. A molecule that settles there is held more firmly, and may face higher barriers, than is given."]}}, "La₂O₃": {"cell": "1.20 nm², 108 atoms before the gas, 1×1 k-points and 540 eV", "doubts": ["Some of these results are doubtful; see the notes after them."], "whole_molecule": {"held_by": "2 bonds between its O and the face's La and 1 hydrogen bond between its O and the face's H", "shortest_distances_Å": {"its O to the face's La": 2.72, "its O to the face's H": 2.13}, "its_most_stretched_bond": "Ru–O, by 4%", "bader_charge_of_the_bound_molecule_e": -0.93, "binding_energy_eV": {"r²SCAN+rVV10": -1.32, "rev-vdW-DF2": -0.8, "optB88-vdW": -1.03, "HSE06-D3(BJ)": -1.6, "spread": "0.80 eV (61%)"}, "vibrations": "calculated", "desorption": {"log10_prefactor_per_second_at_250_C": 15.6, "log10_rate_constant_per_second": {"r²SCAN+rVV10": [1.0, 3.8, 5.7], "rev-vdW-DF2": [7.2, 8.8, 9.9], "optB88-vdW": [4.4, 6.6, 8.0], "HSE06-D3(BJ)": [-2.3, 1.1, 3.4], "spread": [9.5, 7.7, 6.5]}}}, "fastest_reaction_by_r²SCAN+rVV10_at_250_C": {"equation": "O–H* + RuO₄ → O–RuO₃(OH)* (one of its paths)", "doubts": ["Some of these results are doubtful; see the notes after them."], "sort": "addition of the face's O–H to its oxo ligand", "lengths_at_its_top_Å": {"O–H, parting": 1.19, "H–O, forming": 1.22, "Ru–O, forming": 2.02}, "bader_charge_of_the_gas's_atoms_at_its_end_e": -0.68, "barrier_eV": {"rev-vdW-DF2": 1.32, "optB88-vdW": 1.43, "HSE06-D3(BJ)": 2.28}, "top_eV": {"rev-vdW-DF2": 0.52, "optB88-vdW": 0.4, "HSE06-D3(BJ)": 0.68}, "reaction_energy_eV": {"r²SCAN+rVV10": -0.95, "rev-vdW-DF2": -0.69, "optB88-vdW": -0.87, "HSE06-D3(BJ)": -0.61, "spread": "0.34 eV (36%)"}, "vibrations": "calculated", "log10_prefactor_per_second_at_250_C": 12.5, "notes_on_the_results": {"doubts": ["By r²SCAN+rVV10 at 250 °C its product mostly falls back, so its rate rests on the assumed further step, and would be higher if that is quicker.", "Its reaction energy is that of a lower form of the product, to which no way was calculated."]}}, "log10_rate_of_the_fastest_reaction_per_site_per_second": {"r²SCAN+rVV10": [-7.0, -5.8, -6.5], "rev-vdW-DF2": [-6.3, -7.7, -8.6], "optB88-vdW": [-4.5, -5.9, -7.1], "HSE06-D3(BJ)": [-14.0, -11.5, -10.1], "spread": [9.5, 5.7, 3.6]}, "other_reactions": [{"equation": "O–H* + RuO₄ → O–RuO₃(OH)* (one of its paths)", "doubts": ["Some of these results are doubtful; see the notes after them."], "r²SCAN+rVV10": {"top_eV": -0.52, "reaction_energy_eV": -0.72}, "notes_on_the_results": {"doubts": ["At 250 °C its product mostly falls back.", "Its reaction energy is that of a lower form of the product, to which no way was calculated."]}}], "notes_on_the_results": {"doubts": ["In r²SCAN+rVV10 both the bound molecule and the face have gained spin, so an electron has probably moved between them, and the binding includes that.", "The program warned of the electronic state or energy of the bound molecule (changed order)."]}}}, "co_reactant_on_the_clean_surface": {"Ru(0001)": {"cell": "1.01 nm², 64 atoms before the gas, 3×3 k-points and 510 eV", "doubts": ["Some of these results are doubtful; see the notes after them."], "whole_molecule": {"held_by": "2 bonds between its H and the face's Ru", "shortest_distances_Å": {"its H to the face's Ru": 1.7}, "its_most_stretched_bond": "H–H, by 28%", "bader_charge_of_the_bound_molecule_e": -0.07, "binding_energy_eV": {"r²SCAN+rVV10": -0.68, "rev-vdW-DF2": -0.51, "optB88-vdW": -0.43, "spread": "0.25 eV (37%)"}, "vibrations": "calculated", "desorption": {"log10_prefactor_per_second_at_250_C": 14.7, "log10_rate_constant_per_second": {"r²SCAN+rVV10": [7.1, 8.5, 9.5], "rev-vdW-DF2": [9.1, 10.2, 10.9], "optB88-vdW": [10.1, 11.0, 11.6], "spread": [3.0, 2.5, 2.1]}}}, "fastest_reaction_by_r²SCAN+rVV10_at_250_C": {"equation": "H₂ → H* + H*", "doubts": ["Some of these results are doubtful; see the notes after them."], "sort": "scission of its H–H bond", "lengths_at_its_top_Å": {"H–H, parting": 1.17}, "bader_charge_of_the_gas's_atoms_at_its_end_e": -0.56, "barrier_eV": {"r²SCAN+rVV10": 0.02, "rev-vdW-DF2": 0.03, "optB88-vdW": 0.04, "spread": "0.02 eV"}, "top_eV": {"r²SCAN+rVV10": -0.66, "rev-vdW-DF2": -0.48, "optB88-vdW": -0.38, "spread": "0.28 eV (42%)"}, "reaction_energy_eV": {"r²SCAN+rVV10": -1.38, "rev-vdW-DF2": -1.17, "optB88-vdW": -1.04, "spread": "0.34 eV (25%)"}, "vibrations": "calculated", "notes_on_the_results": {"doubts": ["By r²SCAN+rVV10 at 250 °C its H could return within a second, so its rate holds only if that H is carried off."]}}, "log10_rate_of_the_fastest_reaction_per_site_per_second": {"r²SCAN+rVV10": [6.3, 6.2, 6.2], "rev-vdW-DF2": [6.3, 6.2, 6.2], "optB88-vdW": [6.3, 6.2, 6.2], "spread": [0.0, 0.0, 0.0]}, "notes_on_the_results": {"doubts": ["The bound molecule has a bond far longer than in the gas (H–H, by 28%), so it's only loosely called whole."]}}}, "comparison": {"about": "These are calculated steps on ideal slabs, and no forecast of whether or where a film grows, even where the methods agree. A rule that we built on such steps called 22 of 50 published cases of selective deposition rightly (44%), where always saying “no selectivity” gets 25. What follows comes from the same states as the rates above. The precursor's uptake is how often an empty site gains it for at least a second. Where the bound molecule stays that long, every collision is assumed to count, less any that a calculated saddle before that state turns back. Otherwise it's the collisions times the chance of its likeliest reaction that leaves its central atom there. It has a range where a product can fall back or carry that atom off, or where the whole molecule, if it ignored its neighbours, would fill most sites but leaves within a second, as the further step that uses that state up takes a second or no time. Where r²SCAN+rVV10 has a by-product leave within that second, its calculated exit is the further step, and gives no range.", "log10_of_the_precursor's_uptake_on_Ru(0001)_over_that_on_La₂O₃": {"r²SCAN+rVV10": ["0.0 to 8.0", "0.0 to 9.4", "0.5 to 10.7"], "rev-vdW-DF2": ["0.8 to 10.6", "1.5 to 11.9", "1.9 to 12.8"], "optB88-vdW": ["0.1 to 8.5", "0.5 to 10.2", "1.1 to 11.4"], "spread": [2.6, 2.5, 2.1]}, "at_250_C": "By r²SCAN+rVV10, on Ru(0001) the precursor binds by 4.8 eV and stays, and is assumed to be taken up at every collision, which is an upper limit, as any barrier on its way in is left out. On La₂O₃ the precursor is taken up by reacting (O–H* + RuO₄ → O–RuO₃(OH)* (one of its paths)), at about 10^-5 s⁻¹, or at about 10^4 s⁻¹ if the whole molecule, which fills most sites but leaves within a second, is used up at once. Its calculated uptake is left undecided between the two by r²SCAN+rVV10 and optB88-vdW, but at least tenfold faster on Ru(0001) by rev-vdW-DF2."}}